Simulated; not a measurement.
{"formula": "CuVO3", "space_group": "Cm", "property": "relaxed structure and formation energy", "method": {"name": "r²SCAN", "program": "dft", "known_error": "On oxides and halides in our tests, it missed measured formation enthalpies by 0.07 eV per atom and volumes by 1% on average. Its competing phases and elements may have used any of our builds. Put on one zero, their energies agreed within 0.13 meV per atom in nine of ten, but about one magnetic run in fifty ended in another state."}, "notes": ["The hull is built from a list of measured and predicted phases of these elements, in the same method. Most of those were relaxed by a learned potential and then loosely by DFT, which in a few left the potential's cell as it was.", "In our tests the cohesive energies of 22 transition metals missed by 0.4 eV per atom on average, and a compound carries its elements' errors in proportion.", "A label such as O1 counts that element's sites, in the structure's order.", "The formation energy is relative to fcc Cu, bcc V and O₂ molecules.", "r²SCAN binds monovalent Cu in oxides too weakly against divalent Cu and the metal, by about 0.1 eV for each Cu atom in our test against measurement. So it makes Cu₂O unstable against CuO and Cu, though the real one is stable.", "r²SCAN puts Cu's and Ag's filled d levels too high, so such a compound's gap is typically 0.8 to 1.5 eV too narrow, and can close."], "structure": {"cell": {"a": 10.752, "b": 3.154, "c": 4.586, "beta": 110.37}, "sites": [["Cu", "2a", 0, 0, 0], ["V", "2a", 0.3313, 0, 0.3784], ["O", "2a", 0.1842, 0, 0.1037], ["O", "2a", 0.4471, 0, 0.2086], ["O", "2a", 0.853, 0, 0.5942]], "relaxed_in": "r²SCAN", "before_relaxation": {"source": "a calculated one from the Materials Project", "space_group": "Cm", "cell": {"a": 11.201, "b": 3.196, "c": 5.007, "beta": 115.32}, "sites": [["Cu", "2a", 0, 0, 0], ["V", "2a", 0.3426, 0, 0.3475], ["O", "2a", 0.1836, 0, 0.1014], ["O", "2a", 0.4402, 0, 0.1578], ["O", "2a", 0.8789, 0, 0.5588]]}}, "values": {"formation_energy_eV_per_atom": -1.868, "energy_above_hull_meV_per_atom": 49, "cohesive_energy_eV_per_atom": 5.29, "band_gap_eV": 1.01, "gap_is_direct": false, "least_direct_gap_eV": 1.19, "density_g_per_cm3": 3.7, "volume_Å3_per_atom": 14.58, "magnetic_order": "none", "dimensions_of_bonding": 3, "is_polar": true, "nearest_neighbours_Å": {"V–O": 1.64, "Cu–O": 1.87}, "neighbours": {"Cu": "4 O (1 at 1.87, 1 at 1.98 and 2 at 2.03 Å) [CuO₄ tetrahedron, angles 100 to 132°]", "V": "4 O (1 at 1.64, 1 at 1.68 and 2 at 1.83 Å) [VO₄ tetrahedron, uneven bonds, angles 106 to 119°]", "O1": "1 V at 1.64 Å and 1 Cu at 1.87 Å (V–O–Cu 148°)", "O2": "1 V at 1.68 Å and 2 Cu at 2.03 Å", "O3": "2 V at 1.83 Å and 1 Cu at 1.98 Å"}, "shortest_distances_of_other_pairs_Å": {"Cu–Cu": 3.15, "V–V": 3.15, "Cu–V": 3.21}, "lowest_mixture_of_other_formulas": [{"formula": "Cu2V2O7", "space_group": "C2/c", "share_of_atoms": 0.688, "formation_energy_eV_per_atom": -1.888, "structure_is_from": "the Materials Project"}, {"formula": "V6O13", "space_group": "C2/m", "share_of_atoms": 0.237, "formation_energy_eV_per_atom": -2.591, "structure_is_from": "the Materials Project"}, {"formula": "Cu", "share_of_atoms": 0.075}], "energy_above_that_mixture_meV_per_atom": 45}, "notes_on_the_results": {"notes": ["DFT reaches this structure both by itself and after a learned potential has taken the relaxation's first steps. No distortion of lower symmetry was looked for, except any that an order of spins or orbitals brings, so the crystal may be unstable against one.", "Through its 4 O, Cu shares corners with 2 Cu (Cu–O–Cu 102°) and 5 V. Through its 4 O, V shares corners with 5 Cu and 2 V (V–O–V 119°).", "The crystal lies 49 meV per atom above another structure of this formula, one from the Materials Project in space group R-3. That structure has a formation energy of −1.917 eV per atom and 9.9 Å³ per atom, and is listed with 10 atoms in its primitive cell. On its own mesh of k-points, that structure's gap is 0.7 eV in r²SCAN (a full calculation, which looks between those k-points, may find it up to 1 eV narrower, or closed). The Materials Project or the COD lists a sample in that space group.", "No lower state came from starting with parallel or opposed spins.", "The band gap is indirect, from a point near k = (1, 0.24, −0.5) to a point near k = (0.25, 0.42, −0.27). The least direct gap lies at a point near k = (0.53, 0.39, −0.32). Here k is in the reciprocal axes of the conventional cell."]}, "run_times": {"relaxation_and_ground_state": ["The learned potential PET-OMat, first guess at the structure, which DFT may not use (5 atoms): 10 s on 4 vCPUs (AMD EPYC).", "r²SCAN single point, 5 runs (5 atoms): from 5 s (100 k-points, light settings) to 14 s (512 k-points) on 4 vCPUs (AMD EPYC), summing to 49 s.", "r²SCAN relaxation, 4 runs (5 atoms): from 11 s (243 k-points, 2 steps) to 35 s (243 k-points, 14 steps) on 4 vCPUs (AMD EPYC), summing to 90 s.", "r²SCAN single point with band energies, 4 runs (5 atoms, 135 k-points): from 4 s (bands at 15 k-points) to 11 s (bands at 242 k-points) on 4 vCPUs (AMD EPYC), summing to 26 s.", "Together these used 12 vCPU-minutes."]}}